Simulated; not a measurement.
{"formula": "AgNpBr5", "space_group": "C2/c", "property": "band gap", "method": {"name": "HSE06, without phonons or spin–orbit coupling", "program": "dft", "known_error": "We have no test on such magnets, and in our tests on four magnetic dioxides of actinides HSE06 missed the measured gap by 0.3 eV on average."}, "notes": ["Spin–orbit coupling, which is left out, splits a partly filled f shell, and may change this gap markedly.", "Coordinates of k are in the reciprocal axes of the conventional cell.", "The remaining notes are on the crystal's structure and ground state.", "A partly filled 5f shell has several states in r²SCAN, and a calculation can end in one that is up to 0.1 eV per atom above the lowest, with another gap and another ranking of the magnetic orders.", "The ground state's moments on neptunium are the spins alone, without the orbital moments that spin–orbit coupling brings. The real moments on neptunium, and their order, may be quite different, or they may vanish.", "r²SCAN puts the filled 5f levels of neptunium too high and the empty ones too low, so the real gap may be much wider than r²SCAN's, as it was by 1.5 to 2 eV in our tests of three dioxides.", "r²SCAN+rVV10 can choose the wrong magnetic order, or give one to a crystal that really has none."], "caution": "The crystal's structure or ground state is in some doubt; see the notes after the results.", "structure": {"cell": {"a": 10.503, "b": 9.093, "c": 10.83, "beta": 116.43}, "sites": [["Ag", "4e", 0, 0.0937, 0.25], ["Np", "4c", 0.25, 0.25, 0], ["Br", "4e", 0, 0.6954, 0.25], ["Br", "8f", 0.1067, 0.3243, 0.1456], ["Br", "8f", 0.1873, 0.0432, 0.5035]], "relaxed_in": "r²SCAN+rVV10", "starting_structure": "a calculated one from the Alexandria database"}, "values": {"band_gap_eV": 2.39, "gap_type": "direct", "valence_top_at": "zone-boundary point k = (0.5, 0.5, 0)", "conduction_bottom_at": "zone-boundary point k = (0.5, 0.5, 0)", "least_direct_gap_eV": 2.39, "band_gap_with_spin_orbit_eV": null}, "ground_state": {"method": "r²SCAN+rVV10", "program": "dft", "energy_above_hull_meV_per_atom": 46, "band_gap_eV": 1.26, "band_gap_with_spin_orbit_eV": 1.2, "magnetic_order": "antiferromagnetic", "kind_of_order_is_decided_in_this_method": false}, "notes_on_the_results": {"notes": ["HSE06 with spin–orbit coupling isn't set up here for magnets. The change that the coupling makes in r²SCAN+rVV10 would leave a gap of 2.33 eV, but what it does to this partly filled shell there needn't hold in HSE06.", "The remaining notes are on the crystal's structure and ground state.", "The crystal's relaxation moved far from the starting structure.", "The magnetic order is undecided, since the lowest states are too close to rank with confidence.", "The gap depends on the order: in r²SCAN+rVV10 and on the same k-points, another state, with a net moment of 3.0 μB per formula unit, has a gap that is 0.17 eV narrower."]}, "run_times": {"this_property": ["HSE06 single point with band energies, 2 runs (14 atoms, 18 k-points, spin-polarised): 5.1 min (bands at 6 k-points) and 9.6 min (bands at 4 k-points) on 16 vCPUs (AMD EPYC).", "PBEsol+U single point, 2 runs (14 atoms, 9 k-points, spin-polarised): 25 to 47 s each on 4 vCPUs (Intel Xeon).", "PBEsol+U search for the lowest filling of the orbitals (14 atoms, 9 k-points, spin-polarised, light settings): 88 s on 4 vCPUs (Intel Xeon).", "Together these used 4.1 vCPU-hours."]}}